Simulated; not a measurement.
{"formula": "Y3IrO7", "space_group": "Cmcm", "property": "dielectric response", "method": {"name": "r²SCAN finite displacements for the vibrations and the Born charges, by forces and Berry phases, and HSE06 perturbation theory for the electronic permittivity, at 0 K, in its magnetic order and averaged over that order's domains", "program": "dft", "known_error": "In our tests of this method on magnetic insulators in which HSE06 gave a value, most of them with a U, the electronic permittivity was typically 5% from the measured one (12 crystals, whose mean errors reached 10%), and the static one typically 7% (15, many measured at room temperature, whose mean errors reached 21%), but no tested crystal had a moment on a 4d or 5d metal."}, "notes": ["Perturbation theory here doesn't take r²SCAN with spin, so the electronic permittivity is HSE06's, on the same structure.", "The indices and the reflectance, at normal incidence, hold well below the gap and above the vibrations, and the polarisability is by Clausius and Mossotti's relation. A single permittivity is a mean over directions, and the single index and the reflectance follow from the mean electronic permittivity. The principal indices are listed lowest first, and the birefringence is their spread.", "Tensors have x along a and y in the plane of a and b, and a Born tensor is that of the atom at its site's listed position, with a row for each direction of the field. An element's sites are numbered in the structure's order.", "The listed frequencies are harmonic, at Γ and transverse, with each degenerate set given once. Stability away from Γ wasn't calculated.", "The values leave out spin–orbit coupling.", "The remaining notes are on the crystal's structure and ground state.", "The magnetic orders were compared without spin–orbit coupling, which is strong on Ir, and can change which is lowest.", "r²SCAN can choose the wrong magnetic order, or give one to a crystal that really has none."], "caution": "Some of these results are doubtful; see the notes after them.", "values": {"static_permittivity": null, "electronic_permittivity": 5.03, "ionic_permittivity": null, "refractive_index": 2.24, "principal_refractive_indices": [2.222, 2.24, 2.263], "birefringence": 0.041, "reflectance_below_the_gap": 0.147, "electronic_polarisability_Å3_per_formula_unit": 19.5, "static_permittivity_tensor": null, "electronic_permittivity_tensor": [[5.12, 0, 0], [0, 4.94, 0], [0, 0, 5.02]], "born_charges_e": [{"site": "Y1", "mean": 3.94, "tensor": [[4.53, 0, 0], [0, 3.04, -0.17], [0, -0.04, 4.25]]}, {"site": "Y2", "mean": 4.16, "tensor": [[3.87, -0.63, 0], [0.05, 4.94, 0], [0, 0, 3.67]]}, {"site": "Ir", "mean": 5.66, "tensor": [[6.33, 0, 0], [0, 5.77, -0.47], [0, -1.73, 4.87]]}, {"site": "O1", "mean": -2.82, "tensor": [[-3.11, 0, 0], [0, -2.88, 0], [0, 0, -2.47]]}, {"site": "O2", "mean": -2.12, "tensor": [[-1.2, 0, 0], [0, -1.23, 0], [0, 0, -3.93]]}, {"site": "O3", "mean": -2.68, "tensor": [[-3.01, 0, 0], [0, -2.54, 0], [0, 0, -2.5]]}, {"site": "O4", "mean": -2.57, "tensor": [[-2.82, 1.21, -0.13], [1.24, -3.01, 0.14], [-0.3, 0.31, -1.89]]}], "infrared_active_frequencies_cm-1": [45, 106, 117, 144, 151, 157, 174, 177, 204, 215, 217, 233, 243, 295, 313, 323, 326, 344, 359, 395, 411, 426, 471, 474, 513, 538, 548, 586, 623, 673], "permittivity_that_each_adds": null, "other_optical_frequencies_cm-1": [33, 102, 116, 134, 150, 153, 168, 191, 209, 237, 241, 256, 325, 331, 340, 343, 350, 358, 372, 373, 384, 385, 437, 453, 477, 489, 508, 541, 578, 652, 663, 724, 745], "highest_polar_longitudinal_frequency_cm-1": 730}, "structure": {"cell": {"a": 7.414, "b": 10.44, "c": 7.356}, "sites": [["Y", "4a", 0, 0, 0], ["Y", "8g", 0.2339, 0.2663, 0.25], ["Ir", "4b", 0, 0.5, 0], ["O", "4c", 0, 0.1365, 0.25], ["O", "4c", 0, 0.4286, 0.25], ["O", "4c", 0, 0.8685, 0.25], ["O", "16h", 0.1974, 0.3771, 0.5275]], "relaxed_in": "r²SCAN", "starting_structure": "a calculated one from the Alexandria database"}, "ground_state": {"method": "r²SCAN", "program": "dft", "energy_above_hull_meV_per_atom": 0, "magnetic_order": "antiferromagnetic"}, "notes_on_the_results": {"notes": ["The static permittivity is too unsure to count as a result. A polar vibration, at 45 cm⁻¹, is too near zero to tell whether the crystal would distort, since for such a vibration a real frequency under 60 cm⁻¹ can't be told from an imaginary one. As calculated, the static permittivity would be 79.7 along a, 19.9 along b and 15.1 along c, with a mean of 38.3. The polar vibrations' mean frequency, weighted by what each adds and taken over inverse squares, is only roughly 57 cm⁻¹.", "The lowest optical vibration's kinetic energy is 94% Y, and the highest one's 100% O.", "Where the gap without exact exchange is narrow or closed, as it is here, HSE06's electronic permittivity can be far off.", "Whether it has a gap depends on its magnetic state, since it is a metal in at least one other that was tried.", "The structure's symmetry forbids piezoelectricity.", "For comparison, the crystal was relaxed again and calculated wholly in PBEsol, with a U of 2.5 eV on Ir. Its volume there is 1.6% smaller. Its gap on the k-mesh is then 0.56 eV. That gives a mean electronic permittivity of 7.44 and a static one of 47.7, with the lowest vibration at 27 cm⁻¹. That relaxation, and any run in PBEsol with phonons or Berry phases, count in this record's times, but not in its values.", "The remaining notes are on the crystal's structure and ground state.", "The crystal's relaxation began in space group C222_1 with 22 atoms in the primitive cell, and ended within 0.03 Å of the higher symmetry of space group Cmcm.", "Learned potentials relaxed some other structures of this formula and put them higher, and DFT didn't calculate them, so one may still be lower.", "In its magnetic order, a distortion strains the crystal by up to 0.6% and shifts atoms by up to 0.04 Å, which is averaged out in the structure that is given.", "Without a U, the gap in r²SCAN of a compound with moments on an open d shell can be several times too narrow.", "By the formula's charges, its Ir has four 5d electrons, and in an octahedron spin–orbit coupling usually leaves such an ion with no moment (J = 0). So the real crystal may well have no moments on Ir, and no order of them. In our tests K₂OsBr₆ and Ba₂YIrO₆ kept their moments even with the coupling, though both are really non-magnetic (Warzanowski et al., doi:10.1103/PhysRevB.108.125120, 2023; and Hammerath et al., arXiv:1707.06027, 2017)."]}, "run_times": {"this_property": ["r²SCAN finite-difference Γ-point phonons with their ground state (44 atoms, 75 k-points, spin-polarised): 2.0 h on 16 vCPUs (AMD EPYC).", "r²SCAN single point with Berry-phase polarisation, 39 runs (44 atoms, 90 k-points, spin-polarised): 5.4 to 23 min each on 16 vCPUs, summing to 8.3 h.", "HSE06 single point (44 atoms, 16 k-points, spin-polarised): 2.2 min on 16 vCPUs (AMD EPYC).", "HSE06 DFPT permittivity and Born charges with their ground state (44 atoms, 16 k-points, spin-polarised): 1.7 h on 32 vCPUs (AMD EPYC).", "PBEsol+U single point, 4 runs (44 atoms, spin-polarised): from 17 s (24 k-points) to 80 s (96 k-points) on 16 vCPUs (AMD EPYC), summing to 2.7 min.", "PBEsol+U search for the lowest filling of the orbitals (44 atoms, 4 k-points, spin-polarised, light settings): 1.9 min on 4 vCPUs (AMD EPYC).", "PBEsol+U relaxation (44 atoms, 36 k-points, spin-polarised, 7 steps): 67 s on 16 vCPUs (AMD EPYC).", "PBEsol+U single point with band energies, 3 runs (44 atoms, 72 k-points, spin-polarised): from 47 s (bands at 10 k-points) to 97 s (bands at 90 k-points) on 16 vCPUs (AMD EPYC), summing to 3.6 min.", "PBEsol+U DFPT Γ-point phonons, permittivity and Born charges with their ground state (44 atoms, 72 k-points, 192-point k-mesh for the field's response in a reduced basis, spin-polarised): 2.3 h on 32 vCPUs (Intel Xeon).", "Together these used 296 vCPU-hours."]}}